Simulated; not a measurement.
{"material": "amorphous SiO₂/largely crystalline HfO₂ with an oxide layer of 75% Al and 25% Po", "family": "dipole layers between amorphous silica and largely crystalline hafnia", "design": {"dopant": "Po", "codopant": "Al", "share": 75}, "added_cations_1e14_per_cm2": {"Al": 5.44, "Po": 1.81}, "method": "Learned potentials made this structure. NEP89 quenched the two films, and PET-MAD relaxed them, and then, with every mass set to 25 u, melted the middle of the stack at 5000 K, held it at 3200 K for 4.5 ps, cooled it to 1400 K in 9 ps and then to 100 K, and relaxed it. r²SCAN at 500 eV (PAW, Γ point, dipole correction) then relaxed it for up to 12 steps, towards 0.12 eV/Å. Atoms tagged 0 stayed where the potentials put them, and those tagged 2 moved as one body. The undoped stacks' and crystalline oxides' values were calculated beforehand in the DFT code, with the same PAW files. A threshold shift is the vacuum step of a blank, which is the same stack with a layer of HfO₂, less this stack's.", "check_against_measurements": "This method missed its check: for six elements, differences between mean shifts were 0.32 V off, where 0.25 was allowed and predicting no change gives 0.44. That supports a large change's direction, and not its size. The other quantities are unchecked. Measured with Al alone, in other stacks: +40 mV for each 10¹⁴/cm² (Suarez-Segovia et al., IEEE Electron Device Letters), and +0.12 V for 0.56 nm of its oxide (Zheng et al., IEEE Transactions on Electron Devices, 2022). No measured shift was compared for Po.", "limits": "There is no silicon channel, gate metal or fixed charge, and the layer was put at the interface by hand. The potentials have no explicit long-range electrostatics. PET-MAD's energies favour large dipoles more than r²SCAN's do, so it probably exaggerates differences between layers. The slab's free faces can set its gap. The melt's height is fixed by an assumed volume for each oxide, which the added thickness mostly repeats.", "note": "This is one small glass. Its step scatters from glass to glass by 0.6 to 1.2 V, depending on the layer, so only the mean of many is a prediction. A state's shares are as the DFT code divides it among the atoms, and another division would give other shares.", "zero_of_the_shifts": "The blank only adds HfO₂ to HfO₂, which should shift nothing, yet its vacuum step lies 0.26 ± 0.05 V from that of the stack with no layer, for an unknown cause. So the zero of these shifts is unsure by about that much, and those from the blank were mostly more negative than the measured ones.", "threshold_shift_of_all_cells_V": {"mean": -0.368, "standard_error": 0.079, "cells": 126, "mean_from_the_stack_with_no_layer": -0.106}, "r2SCAN": {"vacuum_step_hafnia_less_silica_eV": -0.708, "slab_gap_eV": 4.103, "highest_filled_state_shares": {"O": 0.94, "Si": 0.0, "Hf": 0.05, "Al": 0.01, "Po": 0.0}, "lowest_empty_state_shares": {"O": 0.43, "Si": 0.0, "Hf": 0.49, "Al": 0.01, "Po": 0.07}, "threshold_shift_V": 0.254, "largest_force_left_eV_per_angstrom": 0.039, "dopants": {"Al": {"effective_coordination_number": 4.56, "oxygen_bond_angstrom": 1.826, "share_of_its_oxygens_on_Si": 0.25, "share_of_its_oxygens_on_Hf": 0.71}, "Po": {"effective_coordination_number": 3.71, "oxygen_bond_angstrom": 2.074, "share_of_its_oxygens_on_Si": 0.25, "share_of_its_oxygens_on_Hf": 0.62}}, "Si_O_Si_bridges": 43, "oxygens_on_one_Si": 10, "O_O_bonds": 0}, "structure_from_the_learned_potentials": {"cell_angstrom": [10.5, 10.5, 29.0], "elements": "O O Si Si Si O O O Si O O Si O O Si O Si O Si Si O O O O O Si O Si O O O O Si O Si Si O O Si O O O O Si O O O O O O Si O O Si O O O O O O Si O Si O Si Si O O O Si Si O O O O O O O Hf O O Hf O Hf O Hf Hf O Hf O Hf Hf O O Hf O O O Hf O O O O O O Hf O O Hf O O Hf O O Hf O Hf O Hf O Hf Hf Hf O Hf O Hf O O O Hf O O O O O O O O O Hf O O Hf O O O Al O O O O Al Al Po Al O Al O Po O O O O Al", "tags": "111000111001100110111010000111100000001000100111101011110011111010111000221111211121221112211211222122211221112111112111122122111212121122111112111111111111111111111", "positions_angstrom": [[8.632, 9.025, 10.86], [9.688, 1.017, 10.485], [0.297, 5.309, 10.973], [5.177, 0.056, 6.977], [10.236, 8.836, 7.363], [8.065, 0.122, 8.676], [3.609, 0.44, 16.627], [2.132, 10.036, 10.565], [6.146, 2.742, 11.714], [1.141, 4.42, 7.757], [4.697, 5.555, 5.797], [2.343, 4.816, 13.377], [6.488, 9.406, 13.412], [2.021, 5.082, 5.392], [1.091, 3.98, 6.19], [0.966, 9.27, 12.842], [5.176, 9.194, 12.491], [6.965, 6.523, 6.94], [9.155, 10.14, 9.791], [4.77, 4.783, 9.611], [1.162, 6.008, 9.772], [5.476, 10.496, 8.54], [8.08, 6.877, 9.333], [4.266, 1.364, 6.578], [8.49, 2.088, 6.947], [3.159, 6.142, 5.922], [2.283, 10.496, 5.607], [5.379, 0.471, 10.067], [1.117, 5.051, 12.354], [1.541, 2.101, 10.457], [4.726, 6.258, 10.361], [9.384, 10.019, 6.567], [2.674, 8.983, 6.12], [4.204, 9.258, 6.698], [2.622, 1.268, 6.59], [8.585, 3.684, 6.604], [8.774, 4.814, 7.784], [2.877, 6.382, 7.51], [2.434, 0.947, 9.782], [6.706, 0.15, 6.371], [2.934, 7.616, 5.238], [1.292, 8.655, 6.952], [0.072, 2.199, 12.683], [8.154, 0.487, 7.098], [1.854, 2.555, 6.012], [7.425, 7.002, 11.968], [3.208, 4.508, 9.278], [5.416, 9.603, 10.953], [5.378, 3.786, 10.717], [9.471, 7.399, 7.17], [2.984, 6.662, 15.768], [7.084, 4.106, 6.013], [5.064, 7.558, 12.707], [0.055, 2.281, 11.073], [6.48, 1.475, 10.709], [2.763, 7.681, 11.585], [10.009, 3.853, 5.757], [5.543, 4.683, 8.16], [3.663, 9.78, 12.839], [9.764, 6.491, 11.297], [8.469, 7.377, 10.836], [3.661, 5.375, 12.643], [2.311, 9.214, 11.975], [2.164, 1.002, 8.15], [4.04, 6.683, 11.765], [2.068, 5.464, 8.573], [10.153, 3.832, 10.641], [3.972, 1.276, 10.132], [7.529, 3.451, 12.213], [8.352, 6.4, 7.803], [6.032, 5.204, 6.687], [10.206, 9.215, 8.944], [9.335, 3.37, 22.117], [1.829, 10.231, 21.498], [9.99, 1.758, 20.132], [6.285, 0.339, 15.655], [5.464, 0.837, 18.829], [3.054, 7.505, 19.823], [3.271, 8.631, 21.947], [9.586, 5.666, 15.546], [7.664, 4.53, 20.105], [9.144, 7.602, 16.208], [9.913, 8.714, 23.762], [5.879, 3.854, 20.857], [1.86, 1.636, 23.423], [3.04, 1.594, 21.76], [6.216, 6.204, 16.436], [4.922, 3.456, 19.179], [8.652, 5.225, 18.521], [4.089, 3.413, 21.913], [8.646, 1.451, 21.912], [0.686, 0.047, 19.655], [0.208, 8.599, 19.571], [6.77, 4.787, 22.657], [5.877, 0.044, 20.839], [5.288, 8.891, 17.841], [9.726, 7.064, 21.876], [7.172, 7.777, 23.688], [5.897, 6.651, 22.736], [6.872, 7.828, 15.405], [9.84, 10.206, 21.622], [1.464, 3.586, 21.623], [1.94, 8.682, 23.577], [6.726, 1.999, 21.188], [2.261, 9.867, 18.401], [0.586, 6.957, 23.337], [1.683, 6.846, 21.638], [2.133, 1.718, 19.935], [4.989, 7.671, 19.538], [2.372, 4.97, 19.852], [1.852, 5.061, 23.646], [6.895, 10.216, 17.894], [0.198, 0.541, 17.572], [1.135, 0.623, 14.904], [9.538, 1.423, 16.204], [5.226, 2.891, 16.146], [8.679, 5.274, 21.878], [7.155, 4.508, 17.219], [0.788, 3.314, 19.599], [8.815, 8.308, 14.147], [1.039, 6.873, 19.602], [2.983, 5.207, 21.938], [0.471, 3.419, 23.317], [5.014, 6.13, 18.121], [8.342, 8.574, 22.283], [9.855, 1.454, 23.605], [1.798, 9.902, 16.453], [10.183, 5.204, 20.114], [7.285, 9.568, 19.714], [7.339, 10.367, 22.281], [3.61, 4.588, 18.354], [9.876, 5.245, 23.658], [2.449, 3.277, 13.86], [5.356, 8.422, 21.5], [7.414, 6.956, 21.281], [4.899, 5.742, 20.899], [3.901, 6.797, 22.998], [4.267, 0.055, 22.185], [8.318, 9.499, 16.636], [7.822, 6.905, 17.689], [0.657, 4.757, 16.555], [4.176, 9.626, 19.973], [7.069, 5.628, 14.359], [0.647, 10.304, 23.211], [9.048, 0.289, 14.578], [1.919, 3.532, 17.797], [9.906, 3.753, 17.899], [7.151, 7.407, 13.621], [0.183, 3.02, 15.424], [2.385, 5.963, 17.143], [8.003, 2.87, 15.191], [2.812, 8.24, 15.807], [4.042, 10.294, 18.311], [6.92, 2.886, 16.625], [8.53, 4.29, 13.825], [10.292, 9.506, 14.12], [10.412, 6.397, 17.816], [7.532, 9.711, 14.901], [0.251, 8.725, 15.72], [4.647, 1.382, 14.93], [4.467, 6.139, 15.489], [7.873, 1.607, 17.41], [1.989, 5.719, 14.747], [5.337, 2.211, 13.005], [1.08, 2.204, 14.093]]}, "structure_after_r2SCAN": {"cell_angstrom": [10.5, 10.5, 29.0], "elements": "O O Si Si Si O O O Si O O Si O O Si O Si O Si Si O O O O O Si O Si O O O O Si O Si Si O O Si O O O O Si O O O O O O Si O O Si O O O O O O Si O Si O Si Si O O O Si Si O O O O O O O Hf O O Hf O Hf O Hf Hf O Hf O Hf Hf O O Hf O O O Hf O O O O O O Hf O O Hf O O Hf O O Hf O Hf O Hf O Hf Hf Hf O Hf O Hf O O O Hf O O O O O O O O O Hf O O Hf O O O Al O O O O Al Al Po Al O Al O Po O O O O Al", "tags": "111000111001100110111010000111100000001000100111101011110011111010111000221111211121221112211211222122211221112111112111122122111212121122111112111111111111111111111", "positions_angstrom": [[8.608, 9.075, 10.848], [9.7, 1.062, 10.399], [0.218, 5.369, 10.853], [5.177, 0.056, 6.977], [10.236, 8.836, 7.363], [8.065, 0.122, 8.676], [3.359, 0.716, 16.387], [2.066, 10.149, 10.521], [6.139, 2.808, 11.616], [1.141, 4.42, 7.757], [4.697, 5.555, 5.797], [2.241, 4.967, 13.268], [6.343, 9.611, 13.228], [2.021, 5.082, 5.392], [1.091, 3.98, 6.19], [0.801, 9.38, 12.724], [4.999, 9.342, 12.41], [6.965, 6.523, 6.94], [9.165, 10.162, 9.77], [4.748, 4.855, 9.585], [1.12, 6.088, 9.7], [5.476, 10.496, 8.54], [8.043, 6.918, 9.301], [4.266, 1.364, 6.578], [8.49, 2.088, 6.947], [3.159, 6.142, 5.922], [2.283, 10.496, 5.607], [5.321, 0.558, 10.018], [1.035, 5.077, 12.217], [1.508, 2.225, 10.385], [4.671, 6.357, 10.291], [9.384, 10.019, 6.567], [2.674, 8.983, 6.12], [4.204, 9.258, 6.698], [2.622, 1.268, 6.59], [8.585, 3.684, 6.604], [8.774, 4.814, 7.784], [2.877, 6.382, 7.51], [2.404, 1.05, 9.761], [6.706, 0.15, 6.371], [2.934, 7.616, 5.238], [1.292, 8.655, 6.952], [-0.048, 2.382, 12.531], [8.154, 0.487, 7.098], [1.854, 2.555, 6.012], [7.333, 7.047, 11.878], [3.186, 4.535, 9.306], [5.228, 9.684, 10.87], [5.349, 3.875, 10.684], [9.471, 7.399, 7.17], [2.733, 6.953, 15.556], [7.084, 4.106, 6.013], [4.978, 7.696, 12.632], [-0.007, 2.391, 10.936], [6.46, 1.532, 10.619], [2.68, 7.793, 11.522], [10.009, 3.853, 5.757], [5.543, 4.683, 8.16], [3.501, 9.898, 12.798], [9.697, 6.538, 11.256], [8.416, 7.435, 10.793], [3.577, 5.501, 12.556], [2.176, 9.314, 11.915], [2.164, 1.002, 8.15], [3.966, 6.801, 11.679], [2.068, 5.464, 8.573], [10.074, 3.919, 10.445], [3.94, 1.401, 10.081], [7.506, 3.528, 12.092], [8.352, 6.4, 7.803], [6.032, 5.204, 6.687], [10.206, 9.215, 8.944], [9.052, 3.71, 21.842], [1.546, 10.57, 21.223], [9.721, 2.092, 19.866], [6.053, 0.559, 15.425], [5.212, 1.15, 18.548], [2.791, 7.838, 19.582], [2.989, 8.97, 21.671], [9.319, 5.932, 15.308], [7.385, 4.848, 19.853], [8.914, 7.864, 16.044], [9.631, 9.054, 23.486], [5.599, 4.184, 20.608], [1.577, 1.975, 23.148], [2.758, 1.934, 21.485], [5.968, 6.459, 16.234], [4.643, 3.776, 18.926], [8.39, 5.505, 18.284], [3.806, 3.752, 21.637], [8.364, 1.791, 21.637], [0.402, 0.361, 19.399], [-0.061, 8.909, 19.284], [6.488, 5.126, 22.382], [5.602, 0.386, 20.569], [5.019, 9.192, 17.583], [9.443, 7.404, 21.6], [6.89, 8.117, 23.413], [5.614, 6.99, 22.461], [6.633, 8.065, 15.209], [9.557, 10.545, 21.346], [1.182, 3.926, 21.348], [1.658, 9.022, 23.301], [6.441, 2.336, 20.911], [1.999, 10.163, 18.173], [0.303, 7.296, 23.061], [1.4, 7.186, 21.363], [1.864, 2.052, 19.652], [4.735, 7.996, 19.291], [2.104, 5.297, 19.579], [1.569, 5.401, 23.371], [6.632, 10.499, 17.638], [-0.054, 0.857, 17.326], [0.918, 0.867, 14.694], [9.282, 1.722, 15.958], [5.008, 3.136, 15.877], [8.397, 5.614, 21.602], [6.901, 4.769, 17.001], [0.523, 3.628, 19.336], [8.61, 8.525, 13.979], [0.795, 7.192, 19.328], [2.7, 5.546, 21.662], [0.189, 3.758, 23.042], [4.751, 6.444, 17.894], [8.059, 8.913, 22.008], [9.573, 1.793, 23.329], [1.561, 10.177, 16.237], [9.917, 5.529, 19.848], [7.015, 9.877, 19.466], [7.056, 10.707, 22.005], [3.351, 4.914, 18.099], [9.593, 5.584, 23.382], [2.361, 3.447, 13.807], [5.074, 8.762, 21.224], [7.121, 7.3, 20.996], [4.627, 6.08, 20.633], [3.619, 7.137, 22.723], [3.985, 0.394, 21.909], [8.082, 9.747, 16.427], [7.543, 7.177, 17.491], [0.409, 5.058, 16.322], [3.91, 9.959, 19.71], [6.79, 5.814, 14.188], [0.365, 10.643, 22.935], [8.835, 0.521, 14.364], [1.676, 3.86, 17.514], [9.654, 4.038, 17.641], [6.919, 7.597, 13.462], [-0.041, 3.32, 15.172], [2.085, 6.342, 16.944], [7.812, 3.162, 14.997], [2.59, 8.53, 15.5], [3.783, 10.601, 18.058], [6.68, 3.158, 16.395], [8.327, 4.593, 13.655], [10.076, 9.716, 13.943], [10.132, 6.692, 17.553], [7.333, 9.942, 14.705], [0.025, 8.976, 15.557], [4.437, 1.608, 14.72], [4.196, 6.355, 15.316], [7.626, 1.874, 17.171], [1.776, 5.942, 14.548], [5.308, 2.268, 12.878], [0.915, 2.452, 13.944]]}, "run_times": ["melt and quench of 2 cells with the learned potential PET-MAD, 64 runs (165 atoms): 3,810 to 7,407 s each on 4 vCPUs (AMD EPYC).", "r²SCAN relaxation, 127 runs (165 atoms): 298 to 1,766 s each on 16 vCPUs (AMD EPYC, Intel Xeon).", "HSE06 single point, 4 runs (165 atoms): 636 to 881 s each on 16 vCPUs (AMD EPYC, Intel Xeon)."]}